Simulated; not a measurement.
{"formula": "Ni3AuSi6", "space_group": "R-3m", "property": "electric field gradients and quadrupole couplings", "method": {"name": "r²SCAN", "program": "our DFT code", "known_error": "These runs use's own PAW data, which differ from the ground state's."}, "notes": ["The gradients are for atoms at rest. Vzz is the tensor's principal value of largest size. A coupling is the size of eQVzz/h, for the isotope's tabulated quadrupole moment Q (Stone, IAEA, INDC(NDS)-0833, 2021). A site's number counts its element's sites in the structure's order.", "Spin–orbit coupling is left out, which can move the gradients at and beside Au. In our tests it moved some heavy elements' by next to nothing, and Bi's in Bi₂Se₃ by over half."], "caution": "Some of these results are doubtful; see the notes after them.", "structure": {"cell": {"a": 3.749, "c": 33.657}, "sites": [["Ni", "3a", 0, 0, 0], ["Ni", "6c", 0, 0, 0.4245], ["Au", "3b", 0, 0, 0.5], ["Si", "6c", 0, 0, 0.0697], ["Si", "6c", 0, 0, 0.2142], ["Si", "6c", 0, 0, 0.3574]], "relaxed_in": "r²SCAN", "starting_structure": "a calculated one from the Materials Project"}, "values": {"sites": {"Ni1": {"Vzz_1e21_V_per_m2": null}, "Ni2": {"Vzz_1e21_V_per_m2": 1.64, "asymmetry": 0.0, "isotope": "61Ni", "quadrupole_coupling_size_MHz": 6.41, "highest_NQR_line_MHz": 3.21}, "Au": {"Vzz_1e21_V_per_m2": -27.2, "asymmetry": 0.0, "Vzz_axis": "along c (towards a neighbouring Ni)", "isotope": "197Au", "quadrupole_coupling_size_MHz": 360, "highest_NQR_line_MHz": 180}, "Si1": {"Vzz_1e21_V_per_m2": 0.83, "asymmetry": 0.0}, "Si2": {"Vzz_1e21_V_per_m2": 2.69, "asymmetry": 0.0}, "Si3": {"Vzz_1e21_V_per_m2": -0.17, "asymmetry": 0.0}}}, "ground_state": {"method": "r²SCAN", "program": "our DFT code", "energy_above_hull_meV_per_atom": 0, "magnetic_order": "none"}, "notes_on_the_results": {"notes": ["In 10²¹ V/m², Vzz comes out as +0.08 (asymmetry 0.00) at Ni1. That isn't given as a value, since it changes much with the k-points.", "By Löwdin's projections in our DFT code, Au's d orbitals hold 9.55 electrons, and dxy + dx²−y² − (dxz + dyz)/2 − dz² is +0.04, with z along the axis of Vzz. These counts move charge from anions to cations, so they compare only between sites with like neighbours, and to about 0.03 electron. A positive imbalance makes Vzz more positive, but uneven p orbitals, which aren't counted, often outweigh it.", "The gradient at Au is less sure than the known error says. Those of linear gold(I) were 11 to 38% too small, and those of square-planar gold(III) up to 1.9 mm/s off, most of all where the measured one is near zero.", "The gradient at Ni2 is less sure than the known error says. In our repeats of gradients over 0.3 × 10²¹ V/m² that passed our other checks, our DFT code's and VASP's sizes differed by over a quarter at 17 of 48 sites of Ni, against 4% of the sites of most other elements.", "At Ni2, Si1, Si2 and Si3, a coarser mesh of k-points may change the gradient by up to a quarter, or by 0.04 × 10²¹ V/m² where it is small."]}, "run_times": {"this_property": ["Our DFT code, r²SCAN single point with electric field gradients (10 atoms, 3,456 k-points): 2.9 min on 4 vCPUs (Intel Xeon).", "Our DFT code, r²SCAN single point with electric field gradients on a coarser k-mesh as a check (10 atoms, 1,568 k-points): 54 s on 4 vCPUs (Intel Xeon).", "Our DFT code, r²SCAN single point (10 atoms, 784 k-points): 33 s on 4 vCPUs (AMD EPYC).", "Together these used 18 vCPU-minutes."]}}